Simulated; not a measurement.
{"formula": "CaBiGaO4", "space_group": "Cmcm", "property": "spin–orbit splittings at the band edges", "method": {"name": "r²SCAN with spin–orbit coupling", "program": "dft", "known_error": "In our tests on 11 semiconductors with no atom heavier than tellurium, r²SCAN's split-off energies were typically 5% under the measured ones (in Carrier and Wei, arXiv:cond-mat/0403409), while its gaps are usually too narrow, and its spin splittings have had only one test against measurement (Sakano et al., arXiv:1205.3005)."}, "notes": ["The bands, and so the gap, were made self-consistent with spin–orbit coupling, with no atom moved.", "The crystal has an inversion, which with time reversal keeps every level twofold, so no band's spins are split.", "Coordinates of k are in the reciprocal axes of the conventional cell.", "The remaining notes are on the crystal's structure and ground state.", "With spin–orbit coupling a gap in r²SCAN is usually too narrow, so it needn't be nearer the real one than the gap without."], "values": {"r²SCAN_gap_without_the_coupling_eV": 2.15, "r²SCAN_gap_with_the_coupling_eV": 1.75, "valence_top_at": "near k = (0.04, 1, 0.46)", "conduction_bottom_at": "zone-boundary point k = (0, 1, 0)", "valence_spin_splitting_meV": 0, "valence_spin_splitting_coefficient_α_eV_Å": 0, "conduction_spin_splitting_meV": 0, "conduction_spin_splitting_coefficient_α_eV_Å": 0}, "structure": {"cell": {"a": 5.982, "b": 9.506, "c": 7.25}, "sites": [["Ca", "4a", 0, 0, 0], ["Bi", "4c", 0, 0.3312, 0.25], ["Ga", "4c", 0, 0.6508, 0.25], ["O", "8f", 0, 0.2415, 0.5453], ["O", "8g", 0.2301, 0.5118, 0.25]], "relaxed_in": "r²SCAN", "starting_structure": "a calculated one from the Alexandria database"}, "ground_state": {"method": "r²SCAN", "program": "dft", "energy_above_hull_meV_per_atom": 92, "magnetic_order": "none"}, "notes_on_the_results": {"notes": ["Without the coupling, neither edge is a threefold level that lies clear of the other bands, so no split-off energy is given.", "The remaining notes are on the crystal's structure and ground state.", "Without spin–orbit coupling, a wide gap in r²SCAN of an oxide of Bi is typically within about 10% of the measured edge of absorption."]}, "run_times": {"this_property": ["r²SCAN+SOC single point with band energies (14 atoms, 48 k-points, with a search for the band edges over many further k-points): 11 s on 16 vCPUs (AMD EPYC)."]}}